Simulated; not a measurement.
{"formula": "ZrTiMn11", "space_group": "Cm", "property": "altermagnetism and spin splitting", "method": {"name": "r²SCAN", "program": "dft", "known_error": "Its classing of a given order agreed with a second analysis for all 137 antiferromagnets in our tests, so it is as sure as the calculated order and structure."}, "notes": ["The remaining notes are on the crystal's structure and ground state.", "A non-collinear magnetic order, of which none was calculated, may be lower.", "r²SCAN can give a metal moments that are too large, or that the real one lacks, and can choose the wrong order.", "r²SCAN's large moments on Mn made several metals' volumes over 5% too large in our tests."], "caution": "The crystal's structure or ground state is in some doubt; see the notes after the results.", "values": {"is_altermagnet": false, "largest_spin_moment_within_a_sphere_μB": 3.65}, "structure": {"cell": {"a": 10.101, "b": 8.964, "c": 5.024, "beta": 119.51}, "sites": [["Zr", "2a", 0, 0, 0], ["Ti", "2a", 0.3535, 0, 0.3569], ["Mn", "2a", 0.1972, 0, 0.7028], ["Mn", "2a", 0.6399, 0, 0.6924], ["Mn", "2a", 0.7551, 0, 0.2871], ["Mn", "4b", 0.223, 0.2569, 0.4838], ["Mn", "4b", 0.2272, 0.2386, 0.9921], ["Mn", "4b", 0.4727, 0.1516, 0.9331], ["Mn", "4b", 0.4763, 0.3013, 0.4516]], "relaxed_in": "r²SCAN", "starting_structure": "a calculated one, made by putting other elements into a structure from the Materials Project or the Crystallography Open Database and relaxing it with the learned potential PET-OMat"}, "ground_state": {"method": "r²SCAN", "program": "dft", "energy_above_hull_meV_per_atom": 72, "magnetic_order": "antiferromagnetic", "kind_of_order_is_decided_in_this_method": false}, "notes_on_the_results": {"notes": ["In the calculated order, spins are opposed in all of the Mn4–Mn7 pairs at 2.47 Å and in all of the Mn3–Mn4 pairs at 2.48 Å. An element's sites are numbered as they come in the structure. The real crystal's pattern can be another.", "It isn't an altermagnet, since a translation takes one spin's atoms to the other's, which makes the two spins' bands the same at every k-point. None of the orders that were searched is one.", "The remaining notes are on the crystal's structure and ground state.", "The crystal's relaxation began in space group Imm2 with 13 atoms in the primitive cell, and didn't keep that symmetry.", "The magnetic order is undecided, since the lowest states are too close to rank with confidence."]}}